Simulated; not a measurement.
{"material": "SrAg2Si2", "space_group": "I4/mmm (139)", "method": "Plane-wave PAW DFT in our DFT code, on a perfect, fully ordered crystal, which may really be disordered, or stable only at another pressure or temperature. The main method, r²SCAN, relaxed it at 0 K within its space group, and searched its primitive cell for a lower electronic or magnetic state. Its Fermi surface is in r²SCAN, PBEsol, LAK (the meta-GGA of Lebeda, Aschebrock and Kümmel), HSE06 and r²SCAN with spin–orbit coupling, all from that structure and any moments, with no further search. Spin–orbit coupling is left out unless it's named. The interpolated bands were cut into sheets at a row of energies, for a thermal mean at 295 K, and Chambers's formula was summed over the electrons' semiclassical orbits on them, without magnetic breakdown. Except in any section on phonons, the scattering isn't calculated. Every state is assumed to have either the same mean free path λ or the same relaxation time, whose size then cancels from the weak-field Hall coefficient.", "definitions": "The Hall tensor R is that of E = (R B) × J, and is negative for electrons. Its mean is a third of its trace. The Hall density is 1/|eR|, from that mean, and counts the carriers only for a single round pocket. ρλ is the resistivity times an equal path, and its mean is that of the mean conductivity. The Hall mobility is the size of the mean R over the mean resistivity, so in an anisotropic metal it mixes directions. It's left out where the anisotropy is extreme, or puts it above the mobility for every choice of axes. The ballistic conductance is per area of the named plane. x lies along a, y in the plane of a and b, and z at right angles to both.", "tests": "Our tests, as shares of a Hall tensor's largest component (or of 0.5e-10 m³/C, if that is more), for assumed scattering: in the main method, finer meshes and sheets moved about 4,000 metals' tensors at 0 K by a median 0.3%, about one in 100 by over 10%, and the worst by 56%. Our own sum over the triangles stands in for the orbits where the usual sheets failed, where ρλ differs over tenfold between directions, or where the tensors at 0 and 295 K lie very far apart. In PBEsol, VASP with BoltzTraP2 repeated 131 cells of up to 8 atoms within a median 2.5% for equal paths and 5% for equal times, though a tenth were over about 20% off, and the worst 73%. The finer settings moved the mean transverse magnetoresistance at 100 T nm by a median 0.3% of itself and up to 20%, where it's over 0.001%. HSE06's k-mesh is twice as coarse as the others', and neither it nor the phonons' meshes were tested.", "lab_check": "Our Hall coefficients missed their lab check, which was fixed beforehand for equal paths. In 15 nonmagnetic compounds at room temperature, two of them silicides and none an aluminide, the main method's differed from the measured ones by a median 59%, with one sign wrong, and 5 of 14 elements' signs were wrong too. For equal times the compounds' differed by 57%, with no sign wrong. With the phonons' own scattering they differed by 39%, with no sign wrong, in the 14 that gave a value. Most of the measurements are of films or were read off figures, and three doubtful ones were left out. Other studies of three of our worst misses, which we looked for only afterwards, differ from those used by up to tenfold and lie nearer to ours, so these figures may overstate our errors up to twofold.", "series": ["Crystals in I4/mmm with 2 Si, 1 Sr and 2 X in the primitive cell: Hall coefficients", "Crystals in I4/mmm with 2 Ag, 1 Sr and 2 X in the primitive cell: Hall coefficients"], "doubts": ["Some of these results are doubtful; see the notes after them."], "with_the_phonons'_scattering": "Its phonons weren't calculated, so its stability is unchecked too.", "Hall_coefficient_at_295_K_for_assumed_scattering_1e-10_m3_C": {"r²SCAN": {"equal_mean_free_paths": {"field along a": -0.694, "field along c": 0.067, "mean": -0.44}, "equal_relaxation_times": {"field along a": -0.905, "field along c": -0.325, "mean": -0.712}}, "PBEsol": {"equal_mean_free_paths": {"field along a": -0.756, "field along c": 0.001, "mean": -0.504}, "equal_relaxation_times": {"field along a": -0.876, "field along c": -0.343, "mean": -0.698}}, "LAK": {"equal_mean_free_paths": {"field along a": -0.624, "field along c": 0.145, "mean": -0.368}, "equal_relaxation_times": {"field along a": -0.877, "field along c": -0.291, "mean": -0.681}}, "HSE06": {"equal_mean_free_paths": {"field along a": -0.706, "field along c": 0.051, "mean": -0.454}, "equal_relaxation_times": {"field along a": -1.0, "field along c": -0.305, "mean": -0.769}}, "r²SCAN with spin–orbit coupling": {"equal_mean_free_paths": {"field along a": -0.696, "field along c": 0.07, "mean": -0.441}, "equal_relaxation_times": {"field along a": -0.891, "field along c": -0.317, "mean": -0.7}}}, "its_mean_for_equal_paths": {"sign": "All 5 methods with a value have it negative, though they share that assumption.", "range_across_methods_1e-10_m3_C": 0.136, "as_percent_of_their_mean_size": 31.0}, "from_that_mean": {"r²SCAN": {"sign": "as of electrons", "Hall_density_1e22_per_cm3": 14.2, "Hall_density_per_atom": 2.86, "Hall_mobility_for_each_nm_of_path_cm2_V_s": 0.285}, "PBEsol": {"sign": "as of electrons", "Hall_density_1e22_per_cm3": 12.4, "Hall_density_per_atom": 2.5, "Hall_mobility_for_each_nm_of_path_cm2_V_s": 0.327}, "LAK": {"sign": "as of electrons", "Hall_density_1e22_per_cm3": 17.0, "Hall_density_per_atom": 3.43, "Hall_mobility_for_each_nm_of_path_cm2_V_s": 0.238}, "HSE06": {"sign": "as of electrons", "Hall_density_1e22_per_cm3": 13.8, "Hall_density_per_atom": 2.78, "Hall_mobility_for_each_nm_of_path_cm2_V_s": 0.292}, "r²SCAN with spin–orbit coupling": {"sign": "as of electrons", "Hall_density_1e22_per_cm3": 14.2, "Hall_density_per_atom": 2.86, "Hall_mobility_for_each_nm_of_path_cm2_V_s": 0.285}}, "by_band_in_r²SCAN_for_equal_paths": {"about": "The bands near the Fermi level, upwards in energy, but for those with next to no part. Two that a screw axis sticks together on a face of the zone count as one.", "bands": [{"percent_of_the_conductivity": 53.6, "part_of_the_mean_Hall_coefficient_1e-10_m3_C": 1.09}, {"percent_of_the_conductivity": 46.3, "part_of_the_mean_Hall_coefficient_1e-10_m3_C": -1.53}]}, "magnetoresistance": {"about": "The rise of the resistivity in a field, in % and to no finer than 0.001, for equal paths. It depends only on the field times the path. A mean is over fields and currents along x, y and z. These values have no lab check.", "transverse_mean": {"r²SCAN": {"100 T nm": 0.44, "1000 T nm": 19.0}, "PBEsol": {"100 T nm": 0.47, "1000 T nm": 19.0}, "LAK": {"100 T nm": 0.41, "1000 T nm": 19.0}, "HSE06": {"100 T nm": 0.43, "1000 T nm": 19.0}, "r²SCAN with spin–orbit coupling": {"100 T nm": 0.43, "1000 T nm": 19.0}}, "longitudinal_mean": {"r²SCAN": {"100 T nm": 0.25, "1000 T nm": 12.0}, "PBEsol": {"100 T nm": 0.26, "1000 T nm": 12.0}, "LAK": {"100 T nm": 0.24, "1000 T nm": 12.0}, "HSE06": {"100 T nm": 0.25, "1000 T nm": 12.0}, "r²SCAN with spin–orbit coupling": {"100 T nm": 0.24, "1000 T nm": 12.0}}, "in_r²SCAN_at_100_T_nm": {"field along x": {"current along x": 0.25, "current along y": 0.39, "current along z": 0.67}, "field along y": {"current along x": 0.39, "current along y": 0.25, "current along z": 0.67}, "field along z": {"current along x": 0.24, "current along y": 0.24, "current along z": 0.24}}}, "Fermi_surface": {"r²SCAN": {"rho_lambda_1e-16_ohm_m2": {"along a": 17.5, "along c": 12.5, "mean": 15.4}, "mean_speed_1e5_m_s": 9.04, "ballistic_conductance_1e15_S_m2": {"(001)": 0.54, "(100)": 0.453, "(110)": 0.451, "(101)": 0.468, "(111)": 0.456}}, "PBEsol": {"rho_lambda_1e-16_ohm_m2": {"along a": 17.5, "along c": 12.5, "mean": 15.4}, "mean_speed_1e5_m_s": 8.74, "ballistic_conductance_1e15_S_m2": {"(001)": 0.544, "(100)": 0.452, "(110)": 0.451, "(101)": 0.468, "(111)": 0.456}}, "LAK": {"rho_lambda_1e-16_ohm_m2": {"along a": 17.5, "along c": 12.6, "mean": 15.5}, "mean_speed_1e5_m_s": 8.93, "ballistic_conductance_1e15_S_m2": {"(001)": 0.536, "(100)": 0.453, "(110)": 0.451, "(101)": 0.468, "(111)": 0.456}}, "HSE06": {"rho_lambda_1e-16_ohm_m2": {"along a": 17.5, "along c": 12.7, "mean": 15.5}, "mean_speed_1e5_m_s": 9.95, "ballistic_conductance_1e15_S_m2": {"(001)": 0.534, "(100)": 0.451, "(110)": 0.45, "(101)": 0.466, "(111)": 0.455}}, "r²SCAN with spin–orbit coupling": {"rho_lambda_1e-16_ohm_m2": {"along a": 17.5, "along c": 12.5, "mean": 15.5}, "mean_speed_1e5_m_s": 9.02, "ballistic_conductance_1e15_S_m2": {"(001)": 0.539, "(100)": 0.453, "(110)": 0.451, "(101)": 0.468, "(111)": 0.456}}}, "at_0_K": {"Hall_coefficient_1e-10_m3_C": {"r²SCAN": {"equal_mean_free_paths": {"field along a": -0.7, "field along c": 0.068, "mean": -0.444}, "equal_relaxation_times": {"field along a": -0.904, "field along c": -0.324, "mean": -0.711}}}, "largest_change_of_a_component_with_finer_meshes_and_sheets_in_r²SCAN": {"equal_mean_free_paths": {"1e-10_m3_C": 0.001, "percent_of_the_largest_component": 0.2}, "equal_relaxation_times": {"1e-10_m3_C": 0.002, "percent_of_the_largest_component": 0.2}}}, "copper_calculated_likewise": {"Hall_coefficient_at_295_K_1e-10_m3_C": {"with_the_phonons'_scattering": {"r²SCAN": -0.399, "PBEsol": -0.389, "RPBE": -0.477}, "equal_mean_free_paths": {"r²SCAN": -0.357, "PBEsol": -0.358, "LAK": -0.35, "HSE06": -0.375}, "equal_relaxation_times": {"r²SCAN": -0.452, "PBEsol": -0.453, "LAK": -0.444, "HSE06": -0.472}}, "transverse_magnetoresistance_at_100_T_nm_percent": {"r²SCAN": 0.027, "PBEsol": 0.027, "LAK": 0.027, "HSE06": 0.028}}, "structure_in_r²SCAN": {"conventional_cell": {"lengths_A": [4.3863, 4.3863, 10.4971], "angles_deg": [90.0, 90.0, 90.0]}, "primitive_vectors_A": [[-2.1931, 2.1931, 5.2485], [2.1931, -2.1931, 5.2485], [2.1931, 2.1931, -5.2485]], "fractional_sites": [["Sr", 0.0, 0.0, 0.0], ["Ag", 0.75, 0.25, 0.5], ["Ag", 0.25, 0.75, 0.5], ["Si", 0.3891, 0.3891, 0.0], ["Si", 0.6109, 0.6109, 0.0]]}, "notes_on_the_results": {"doubts": ["In HSE06 the program warned of a possible lower state, with a gap or unpaired spins, though true metals can get that warning too. None was searched for.", "For a field along at least one axis, the Hall coefficient's sign depends on the scattering.", "In r²SCAN its bands' parts of the mean Hall coefficient for equal paths nearly cancel, so unequal scattering could change even its sign."]}, "run_times": ["r²SCAN relaxation of the crystal, with a search for lower electronic states, in our DFT code (5 atoms): 353 s on 32 vCPUs (Intel Xeon).", "r²SCAN Fermi sheets at 295 K, with their orbits in a magnetic field, in our DFT code (5 atoms): 140 s on 16 vCPUs (Intel Xeon).", "r²SCAN Fermi sheets at 0 K, with their orbits in a magnetic field, in our DFT code, 2 runs (5 atoms): 17 to 37 s each on 16 vCPUs (AMD EPYC).", "PBEsol Fermi sheets at 295 K, with their orbits in a magnetic field, in our DFT code (5 atoms): 50 s on 16 vCPUs (AMD EPYC).", "LAK Fermi sheets at 295 K, with their orbits in a magnetic field, in our DFT code (5 atoms): 104 s on 16 vCPUs (AMD EPYC 9755).", "HSE06 Fermi sheets at 295 K, with their orbits in a magnetic field, in our DFT code (5 atoms): 71 s on 16 vCPUs (AMD EPYC).", "r²SCAN with spin–orbit coupling Fermi sheets at 295 K, with their orbits in a magnetic field, in our DFT code (5 atoms): 97 s on 16 vCPUs (Intel Xeon)."]}